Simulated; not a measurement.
{"formula": "GdAlO3", "space_group": "Imma", "property": "band gap and magnetic moments under pressure", "method": {"name": "r²SCAN, from cells of slightly less and more volume with the shape and atoms relaxed, at 0 K", "program": "dft", "known_error": "In our tests of r²SCAN on nine mostly stiff crystals without moments, the gap's dE/d ln V was on average 1.0 eV from the measured one and its dE/dP 7 meV per GPa, though a soft crystal's error per GPa can be many times that, and those tests say nothing of a magnet's slopes."}, "notes": ["The remaining notes are on the crystal's structure and ground state.", "The gap in r²SCAN is typically 20 to 30% too narrow, by our tests.", "r²SCAN can choose the wrong magnetic order, or give one to a crystal that really has none."], "caution": "Some of these results are doubtful; see the notes after them.", "structure": {"cell": {"a": 5.238, "b": 7.44, "c": 5.287}, "sites": [["Gd", "4e", 0, 0.25, 0.4908], ["Al", "4a", 0, 0, 0], ["O", "4e", 0, 0.25, 0.9221], ["O", "8g", 0.25, 0.0424, 0.25]], "relaxed_in": "r²SCAN", "starting_structure": "a guess, made by putting other elements into another crystal's structure, and relaxing or resizing it with learned potentials"}, "values": {"gap_slope_with_pressure_meV_per_GPa": 10.7, "gap_slope_with_log_volume_eV": -2.22, "least_direct_gap_slope_with_log_volume_eV": -2.43, "log_moment_slope_with_log_volume": 0.02, "hydrostatic_bulk_modulus_GPa": 206}, "measured": ["Measured on GdAlO3 (perovskite, Pnma): bulk modulus 203 GPa (adiabatic aggregate value).", "Measured on GdAlO3 (orthorhombic perovskite, Pnma): bulk modulus 191 GPa (single crystal, single-crystal XRD).", "Measured on GdAlO3 (Pnma): bulk modulus 203 GPa."], "ground_state": {"method": "r²SCAN", "program": "dft", "energy_above_hull_meV_per_atom": 10, "band_gap_eV": 4.54, "magnetic_order": "antiferromagnetic"}, "notes_on_the_results": {"notes": ["With 2% less and more volume (steps of 0.02 in ln V), and the shape and atoms relaxed, in the same magnetic order, the pressure changes by +4.31 and −3.94 GPa, which is a bulk modulus of 206 GPa. Each 1% of volume changes a by 0.33%, b by 0.41% and c by 0.25%.", "The r²SCAN gap changes by +45 meV when squeezed and by −43 meV when stretched, so dE/d ln V is −2.22 eV and dE/dP is 10.7 meV per GPa.", "The least direct gap changes by +49 meV when squeezed and by −48 meV when stretched, so its dE/d ln V is −2.43 eV and its dE/dP is 11.8 meV per GPa.", "The integral of the spin density's size, which is 1.41 μB per atom, changes by −0.04% when squeezed and by +0.04% when stretched, so d ln m/d ln V is 0.02.", "Its elastic constants didn't settle whether the structure is mechanically stable, and these results are for it with its symmetry kept.", "The remaining notes are on the crystal's structure and ground state.", "The crystal lies 10 meV per atom above another structure of this formula, a measured one (COD 2014561) in space group Pnma."]}, "run_times": {"this_property": ["r²SCAN relaxation in a fixed cell, 6 runs (10 atoms, 7×7×7 k-mesh, spin-polarised): from 9 s (1 step) to 21 s (4 steps) on 16 vCPUs (AMD EPYC), summing to 96 s.", "r²SCAN single point with band energies, 3 runs (10 atoms, 7×7×7 k-mesh, bands at 56 k-points, spin-polarised): 10 to 12 s each on 16 vCPUs (AMD EPYC), summing to 32 s.", "Together these used 34 vCPU-minutes."]}}